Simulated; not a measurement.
{"material": "amorphous SiO₂/largely crystalline HfO₂ with an oxide layer of 75% Ta and 25% B", "family": "dipole layers between amorphous silica and largely crystalline hafnia", "design": {"dopant": "Ta", "codopant": "B", "share": 25}, "added_cations_1e14_per_cm2": {"B": 1.81, "Ta": 5.44}, "method": "Learned potentials made this structure. NEP89 quenched the two films, and PET-MAD relaxed them, and then, with every mass set to 25 u, melted the middle of the stack at 5000 K, held it at 3200 K for 4.5 ps, cooled it to 1400 K in 9 ps and then to 100 K, and relaxed it. r²SCAN at 500 eV (PAW, Γ point, dipole correction) then relaxed it for up to 12 steps, towards 0.12 eV/Å. Atoms tagged 0 stayed where the potentials put them, and those tagged 2 moved as one body. The undoped stacks' and crystalline oxides' values were calculated beforehand in the DFT code, with the same PAW files. A threshold shift is the vacuum step of a blank, which is the same stack with a layer of HfO₂, less this stack's.", "check_against_measurements": "This method missed its check: for six elements, differences between mean shifts were 0.32 V off, where 0.25 was allowed and predicting no change gives 0.44. That supports a large change's direction, and not its size. The other quantities are unchecked.", "limits": "There is no silicon channel, gate metal or fixed charge, and the layer was put at the interface by hand. The potentials have no explicit long-range electrostatics. PET-MAD's energies favour large dipoles more than r²SCAN's do, so it probably exaggerates differences between layers. The slab's free faces can set its gap. The melt's height is fixed by an assumed volume for each oxide, which the added thickness mostly repeats.", "note": "This is one small glass. Its step scatters from glass to glass by 0.6 to 1.2 V, depending on the layer, so only the mean of many is a prediction. A state's shares are as the DFT code divides it among the atoms, and another division would give other shares.", "zero_of_the_shifts": "The blank only adds HfO₂ to HfO₂, which should shift nothing, yet its vacuum step lies 0.26 ± 0.05 V from that of the stack with no layer, for an unknown cause. So the zero of these shifts is unsure by about that much, and those from the blank were mostly more negative than the measured ones. This layer's mean shift is negative from the blank and positive from the stack with no layer, so the calculation doesn't show which way it moves a threshold.", "threshold_shift_of_all_cells_V": {"mean": -0.189, "standard_error": 0.071, "cells": 127, "mean_from_the_stack_with_no_layer": 0.075}, "r2SCAN": {"vacuum_step_hafnia_less_silica_eV": -0.745, "slab_gap_eV": 3.89, "highest_filled_state_shares": {"O": 0.95, "Si": 0.0, "Hf": 0.04, "B": 0.0, "Ta": 0.0}, "lowest_empty_state_shares": {"O": 0.35, "Si": 0.01, "Hf": 0.03, "B": 0.0, "Ta": 0.61}, "threshold_shift_V": -0.717, "largest_force_left_eV_per_angstrom": 0.077, "dopants": {"B": {"effective_coordination_number": 3.0, "oxygen_bond_angstrom": 1.378, "share_of_its_oxygens_on_Si": 0.17, "share_of_its_oxygens_on_Hf": 0.67}, "Ta": {"effective_coordination_number": 4.84, "oxygen_bond_angstrom": 1.923, "share_of_its_oxygens_on_Si": 0.22, "share_of_its_oxygens_on_Hf": 0.59}}, "Si_O_Si_bridges": 44, "oxygens_on_one_Si": 8, "O_O_bonds": 0}, "structure_from_the_learned_potentials": {"cell_angstrom": [10.5, 10.5, 30.0], "elements": "O Si O O O O O O O O O O O Si Si Si O O Si Si O O O O Si Si O Si Si O Si O Si O O O O Si O Si Si O O O Si O O O O O Si O O O O O O O Si O Si O Si O O Si Si Si Si O O O Hf O O Hf Hf O O O O O O O O O O O O Hf O O O Hf O Hf O O O O O O Hf O Hf O O Hf Hf Hf O O Hf O O O Hf Hf O O O O Hf O Hf Hf O Hf O Hf O Hf O O Hf Hf O O O Hf O O O Hf O B Ta O O O Ta O O O O Ta O O O O O O Ta Ta Ta O O O O B", "tags": "01100111000100001100110111110001100100111000001010010110000111100011001111121122222111212221111211212221112211212222112211212122112221122211121211111111111111111111111111", "positions_angstrom": [[9.02, 7.674, 6.335], [8.146, 7.611, 12.447], [3.135, 7.636, 11.005], [6.569, 7.898, 8.945], [5.704, 0.952, 7.986], [7.204, 8.349, 13.556], [4.354, 7.833, 14.296], [2.126, 2.07, 9.777], [7.184, 9.766, 6.397], [5.627, 4.313, 5.769], [6.888, 3.154, 7.653], [1.623, 3.188, 12.002], [9.786, 10.264, 6.294], [10.114, 6.482, 6.673], [3.222, 9.884, 6.615], [6.782, 3.162, 6.025], [8.894, 9.382, 18.72], [2.349, 9.635, 12.786], [4.653, 4.762, 7.034], [9.652, 3.538, 6.309], [5.701, 5.811, 10.624], [0.739, 6.705, 11.0], [3.261, 10.345, 8.167], [5.487, 2.135, 10.039], [6.135, 5.278, 12.117], [2.152, 6.533, 10.173], [1.865, 9.815, 10.342], [0.384, 6.578, 12.577], [9.175, 4.836, 8.931], [6.327, 1.685, 5.535], [5.993, 0.391, 6.462], [6.844, 10.29, 10.027], [2.998, 9.253, 11.358], [0.166, 2.249, 6.168], [3.303, 5.57, 6.61], [0.144, 0.224, 14.387], [5.41, 5.811, 8.0], [2.508, 6.942, 7.027], [4.348, 10.145, 10.975], [5.776, 2.383, 12.998], [7.627, 8.958, 9.6], [2.224, 7.022, 8.619], [3.272, 8.268, 6.534], [9.987, 6.098, 8.265], [8.67, 9.215, 6.825], [1.891, 0.118, 5.994], [8.16, 8.276, 10.974], [4.352, 3.371, 7.871], [0.656, 7.965, 17.223], [10.084, 5.055, 5.862], [0.534, 0.724, 6.697], [10.359, 4.104, 10.05], [1.067, 7.062, 6.315], [9.209, 2.999, 14.993], [6.545, 3.724, 12.441], [8.748, 9.251, 8.447], [8.274, 3.358, 5.453], [9.363, 3.619, 7.892], [5.638, 2.512, 8.459], [4.21, 2.654, 12.71], [5.666, 0.621, 10.743], [4.853, 5.551, 13.064], [1.436, 3.507, 10.398], [4.597, 10.316, 5.895], [0.81, 0.624, 8.326], [6.348, 6.304, 9.2], [2.679, 2.868, 13.206], [1.723, 10.476, 14.066], [2.168, 0.381, 9.216], [7.698, 5.417, 9.195], [9.692, 7.63, 12.928], [2.388, 4.893, 10.161], [10.314, 7.877, 19.024], [5.886, 6.561, 15.971], [7.293, 9.118, 21.013], [2.006, 0.904, 24.114], [2.038, 0.256, 20.363], [7.134, 4.333, 17.388], [3.755, 7.302, 24.546], [3.754, 10.109, 24.486], [7.253, 10.111, 24.494], [7.256, 2.053, 24.545], [3.755, 4.86, 24.492], [7.337, 1.074, 20.057], [3.232, 5.867, 15.94], [0.412, 6.227, 20.053], [8.995, 4.906, 22.538], [3.474, 7.887, 17.549], [9.004, 7.628, 22.73], [9.004, 0.906, 24.116], [5.504, 10.154, 22.533], [2.311, 1.498, 13.986], [2.268, 9.565, 15.293], [5.712, 10.321, 20.504], [10.374, 8.806, 20.87], [2.005, 6.154, 24.119], [5.911, 6.281, 18.893], [1.721, 9.253, 19.145], [8.994, 10.155, 22.532], [0.83, 2.548, 16.777], [7.253, 4.862, 24.5], [5.504, 4.906, 22.537], [5.506, 0.905, 24.118], [6.185, 1.924, 14.509], [5.288, 4.731, 20.324], [4.029, 8.964, 20.801], [3.755, 2.05, 24.544], [0.256, 3.491, 23.018], [7.408, 2.71, 18.681], [2.018, 4.929, 20.367], [2.003, 4.902, 22.536], [7.26, 4.076, 20.684], [3.757, 8.74, 23.015], [2.006, 2.376, 22.727], [5.505, 7.627, 22.733], [2.002, 10.151, 22.531], [2.248, 4.199, 16.583], [9.257, 4.901, 20.28], [0.253, 10.11, 24.484], [0.256, 7.302, 24.544], [0.723, 0.319, 17.207], [7.323, 8.385, 16.589], [0.256, 8.739, 23.014], [4.034, 1.01, 20.062], [7.255, 3.496, 23.021], [9.06, 10.389, 20.509], [7.256, 7.304, 24.547], [3.756, 3.491, 23.018], [0.347, 3.828, 20.946], [7.367, 10.13, 17.571], [0.257, 2.051, 24.543], [9.004, 6.156, 24.121], [5.507, 2.378, 22.732], [5.847, 9.258, 18.78], [4.463, 7.729, 19.203], [5.506, 6.155, 24.122], [9.005, 2.379, 22.73], [0.254, 4.86, 24.489], [2.232, 4.619, 18.454], [9.754, 1.283, 15.869], [3.725, 6.195, 20.302], [2.005, 7.625, 22.729], [0.221, 0.95, 20.548], [7.255, 8.745, 23.018], [3.556, 0.052, 17.477], [1.217, 1.538, 17.631], [2.138, 9.161, 17.134], [0.526, 5.079, 15.894], [7.511, 6.107, 12.436], [2.04, 1.691, 18.716], [6.063, 8.244, 15.046], [10.224, 5.177, 13.098], [8.698, 6.471, 18.681], [2.677, 4.149, 14.216], [6.02, 1.222, 17.692], [9.599, 4.8, 14.86], [1.758, 6.767, 13.434], [6.223, 1.049, 12.19], [8.411, 5.958, 15.667], [7.836, 0.438, 15.477], [3.674, 2.804, 16.74], [5.344, 3.23, 19.026], [4.184, 1.685, 18.126], [7.251, 6.13, 17.312], [3.397, 6.156, 14.164], [5.68, 10.146, 15.235], [8.618, 1.322, 17.628], [9.16, 3.577, 18.931], [3.646, 3.716, 20.951], [6.567, 0.708, 15.03]]}, "structure_after_r2SCAN": {"cell_angstrom": [10.5, 10.5, 30.0], "elements": "O Si O O O O O O O O O O O Si Si Si O O Si Si O O O O Si Si O Si Si O Si O Si O O O O Si O Si Si O O O Si O O O O O Si O O O O O O O Si O Si O Si O O Si Si Si Si O O O Hf O O Hf Hf O O O O O O O O O O O O Hf O O O Hf O Hf O O O O O O Hf O Hf O O Hf Hf Hf O O Hf O O O Hf Hf O O O O Hf O Hf Hf O Hf O Hf O Hf O O Hf Hf O O O Hf O O O Hf O B Ta O O O Ta O O O O Ta O O O O O O Ta Ta Ta O O O O B", "tags": "01100111000100001100110111110001100100111000001010010110000111100011001111121122222111212221111211212221112211212222112211212122112221122211121211111111111111111111111111", "positions_angstrom": [[9.02, 7.674, 6.335], [8.227, 7.722, 12.44], [3.198, 7.667, 10.999], [6.569, 7.898, 8.945], [5.704, 0.952, 7.986], [7.299, 8.521, 13.506], [4.482, 8.048, 14.153], [2.128, 2.077, 9.778], [7.184, 9.766, 6.397], [5.627, 4.313, 5.769], [6.888, 3.154, 7.653], [1.676, 3.268, 11.989], [9.786, 10.264, 6.294], [10.114, 6.482, 6.673], [3.222, 9.884, 6.615], [6.782, 3.162, 6.025], [9.098, 9.768, 18.64], [2.398, 9.79, 12.732], [4.653, 4.762, 7.034], [9.652, 3.538, 6.309], [5.729, 5.888, 10.644], [0.783, 6.799, 10.968], [3.261, 10.345, 8.167], [5.507, 2.156, 10.033], [6.243, 5.376, 12.115], [2.191, 6.568, 10.172], [1.883, 9.785, 10.311], [0.471, 6.741, 12.555], [9.175, 4.836, 8.931], [6.327, 1.685, 5.535], [5.993, 0.391, 6.462], [6.861, 10.307, 10.034], [3.036, 9.293, 11.34], [0.166, 2.249, 6.168], [3.303, 5.57, 6.61], [0.281, 0.45, 14.328], [5.41, 5.811, 8.0], [2.508, 6.942, 7.027], [4.374, 10.186, 10.942], [5.858, 2.525, 12.922], [7.624, 8.969, 9.592], [2.224, 7.022, 8.619], [3.272, 8.268, 6.534], [9.987, 6.098, 8.265], [8.67, 9.215, 6.825], [1.891, 0.118, 5.994], [8.214, 8.308, 10.939], [4.352, 3.371, 7.871], [0.912, 8.307, 17.178], [10.084, 5.055, 5.862], [0.534, 0.724, 6.697], [10.378, 4.128, 10.038], [1.067, 7.062, 6.315], [9.33, 3.276, 14.998], [6.663, 3.814, 12.311], [8.748, 9.251, 8.447], [8.274, 3.358, 5.453], [9.363, 3.619, 7.892], [5.638, 2.512, 8.459], [4.305, 2.862, 12.64], [5.692, 0.654, 10.745], [5.021, 5.658, 13.121], [1.456, 3.539, 10.39], [4.597, 10.316, 5.895], [0.81, 0.624, 8.326], [6.348, 6.304, 9.2], [2.782, 3.055, 13.168], [1.848, 10.678, 14.007], [2.168, 0.381, 9.216], [7.698, 5.417, 9.195], [9.776, 7.789, 12.903], [2.41, 4.929, 10.149], [10.536, 8.287, 18.954], [6.009, 6.859, 15.948], [7.536, 9.586, 20.925], [2.254, 1.4, 24.029], [2.28, 0.656, 20.275], [7.373, 4.723, 17.306], [4.003, 7.799, 24.461], [4.003, 10.606, 24.402], [7.502, 10.608, 24.409], [7.505, 2.55, 24.46], [4.004, 5.357, 24.407], [7.568, 1.535, 20.013], [3.362, 6.167, 15.853], [0.647, 6.657, 19.965], [9.244, 5.404, 22.453], [3.782, 8.256, 17.438], [9.252, 8.125, 22.646], [9.253, 1.403, 24.032], [5.752, 10.652, 22.448], [2.477, 1.68, 13.956], [2.456, 9.8, 15.22], [5.954, 10.783, 20.435], [10.626, 9.273, 20.777], [2.254, 6.651, 24.034], [6.141, 6.706, 18.825], [2.009, 9.616, 19.08], [9.243, 10.652, 22.447], [1.025, 2.849, 16.655], [7.502, 5.359, 24.415], [5.753, 5.403, 22.452], [5.755, 1.402, 24.033], [6.325, 2.159, 14.435], [5.531, 5.148, 20.221], [4.265, 9.426, 20.731], [4.003, 2.547, 24.459], [0.504, 3.988, 22.934], [7.645, 3.092, 18.574], [2.25, 5.367, 20.296], [2.251, 5.399, 22.451], [7.496, 4.535, 20.609], [4.005, 9.237, 22.93], [2.254, 2.873, 22.642], [5.754, 8.124, 22.648], [2.251, 10.648, 22.446], [2.387, 4.51, 16.54], [9.484, 5.313, 20.182], [0.501, 10.607, 24.399], [0.504, 7.799, 24.459], [0.949, 0.63, 17.128], [7.474, 8.683, 16.527], [0.504, 9.236, 22.929], [4.264, 1.444, 19.954], [7.504, 3.993, 22.936], [9.303, 10.84, 20.413], [7.505, 7.801, 24.462], [4.004, 3.988, 22.933], [0.585, 4.275, 20.862], [7.555, 10.446, 17.488], [0.505, 2.548, 24.458], [9.252, 6.653, 24.037], [5.756, 2.875, 22.647], [6.076, 9.67, 18.73], [4.693, 8.159, 19.147], [5.755, 6.652, 24.037], [9.254, 2.876, 22.645], [0.502, 5.357, 24.404], [2.418, 4.972, 18.387], [9.934, 1.562, 15.806], [3.945, 6.626, 20.201], [2.254, 8.122, 22.644], [0.476, 1.381, 20.431], [7.503, 9.242, 22.933], [3.784, 0.434, 17.358], [1.432, 1.857, 17.527], [2.397, 9.496, 17.074], [0.655, 5.387, 15.859], [7.612, 6.212, 12.436], [2.265, 2.055, 18.592], [6.146, 8.494, 14.991], [10.346, 5.335, 13.072], [8.919, 6.865, 18.6], [2.759, 4.374, 14.127], [6.245, 1.596, 17.592], [9.721, 5.074, 14.849], [1.847, 6.986, 13.38], [6.228, 1.121, 12.187], [8.566, 6.323, 15.575], [8.005, 0.719, 15.419], [3.892, 3.197, 16.64], [5.586, 3.631, 18.926], [4.415, 2.076, 18.018], [7.464, 6.53, 17.247], [3.511, 6.366, 14.076], [5.842, 10.405, 15.192], [8.83, 1.659, 17.556], [9.389, 3.965, 18.848], [3.888, 4.164, 20.863], [6.726, 0.959, 14.974]]}, "run_times": ["melt and quench of 2 cells with the learned potential PET-MAD, 64 runs (170 atoms): 2,229 to 7,857 s each on 4 vCPUs (AMD EPYC, Intel Xeon).", "r²SCAN relaxation, 128 runs (170 atoms): 117 to 1,176 s each on 16 vCPUs (AMD EPYC, Intel Xeon).", "HSE06 single point, 4 runs (170 atoms): 427 to 1,407 s each on 16 vCPUs (AMD EPYC, Intel Xeon)."]}